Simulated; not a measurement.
{"formula": "Ca2MnGaO5", "space_group": "Pnma", "property": "electric field gradients and quadrupole couplings", "method": {"name": "r²SCAN+U (U = 1.7 eV on Mn)", "program": "dft", "known_error": "In our tests on 74 crystals, none a known magnet or with a U, 83 quadrupole couplings lay typically 10% from the measured ones, but small ones can be far off, and in four salts with nearly degenerate d orbitals Fe's Mössbauer splittings were mostly 1.6 to 3 times too large."}, "notes": ["The gradients are for atoms at rest. Vzz is the tensor's principal value of largest size. A coupling is the size of eQVzz/h, for the isotope's tabulated quadrupole moment Q (Stone, IAEA, INDC(NDS)-0833, 2021). A site's number counts its element's sites in the structure's order.", "The gradients are those of the magnetic state, whose order, uneven filling of the orbitals or slight distortion can give a site a gradient or an asymmetry that the structure's symmetry forbids. Where it makes a site's atoms differ, the largest is given. An NQR line leaves out the hyperfine field of that order, which would split it.", "The remaining notes are on the crystal's structure and ground state.", "r²SCAN+U can choose the wrong magnetic order, or give one to a crystal that really has none."], "caution": "Some of these results are doubtful; see the notes after them.", "values": {"sites": {"Ca": {"Vzz_1e21_V_per_m2": 2.54, "asymmetry": 0.55, "isotope": "43Ca", "quadrupole_coupling_size_MHz": 2.51, "highest_NQR_line_MHz": 0.52}, "Mn": {"Vzz_1e21_V_per_m2": 1.39, "asymmetry": 0.42, "isotope": "55Mn", "quadrupole_coupling_size_MHz": 11.1, "highest_NQR_line_MHz": 3.21}, "Ga": {"Vzz_1e21_V_per_m2": -7.69, "asymmetry": 0.31, "Vzz_axis": "along b", "isotope": "69Ga", "quadrupole_coupling_size_MHz": 31.8, "highest_NQR_line_MHz": 16.2}, "O1": {"Vzz_1e21_V_per_m2": 6.94, "asymmetry": 0.61, "isotope": "17O", "quadrupole_coupling_size_MHz": 4.3, "highest_NQR_line_MHz": 1.21}, "O2": {"Vzz_1e21_V_per_m2": 7.13, "asymmetry": 0.24, "isotope": "17O", "quadrupole_coupling_size_MHz": 4.42, "highest_NQR_line_MHz": 1.31}, "O3": {"Vzz_1e21_V_per_m2": 8.02, "asymmetry": 0.15, "isotope": "17O", "quadrupole_coupling_size_MHz": 4.96, "highest_NQR_line_MHz": 1.48}}}, "structure": {"cell": {"a": 5.322, "b": 14.975, "c": 5.541}, "sites": [["Ca", "8d", 0.019, 0.1099, 0.4753], ["Mn", "4a", 0, 0, 0], ["Ga", "4c", 0.0459, 0.25, 0.9343], ["O", "4c", 0.3973, 0.25, 0.8756], ["O", "8d", 0.0346, 0.644, 0.9264], ["O", "8d", 0.236, 0.5149, 0.2686]], "relaxed_in": "r²SCAN+U (U = 1.7 eV on Mn)", "starting_structure": "a calculated one from the Materials Project"}, "ground_state": {"method": "r²SCAN+U", "program": "dft", "energy_above_hull_meV_per_atom": 0, "magnetic_order": "ferromagnetic", "kind_of_order_is_decided_in_this_method": false}, "notes_on_the_results": {"notes": ["By Löwdin's projections, Ga's p orbital along the axis of Vzz holds 0.48 electrons, and the two across it 0.44 each on average. These counts move charge from anions to cations, so they compare only between sites with like neighbours, and to about 0.03 electron. In our tests an imbalance of under 0.2 electron followed the gradient poorly.", "At Ca, Mn, O1, O2 and O3, a coarser mesh of k-points may change the gradient by up to a quarter, or by 0.04 × 10²¹ V/m² where it is small.", "The remaining notes are on the crystal's structure and ground state.", "The magnetic order is undecided, since the lowest states are too close to rank with confidence.", "The electrons with a U may settle in several states, and this is the lowest that a search found in this cell.", "The crystal comes out as a metal with its U, which suits insulators: a U favours moments, and an order of charges or orbitals that would open a gap can be missed."]}, "run_times": {"this_property": ["r²SCAN+U single point with electric field gradients, 2 runs (36 atoms, spin-polarised): 98 s (120 k-points) and 1.9 min (240 k-points) on 16 vCPUs (AMD EPYC).", "r²SCAN+U single point (36 atoms, 200 k-points, spin-polarised): 2.5 min on 16 vCPUs (AMD EPYC).", "Together these used 96 vCPU-minutes."]}}